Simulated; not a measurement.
{"formula": "WMo2", "space_group": "P-1", "property": "Bader charges", "method": {"name": "r²SCAN, with Bader's analysis of the density", "program": "our DFT code", "known_error": "In our tests on over 100 crystals, our DFT code's and VASP's mean charges of an element differed by 0.01 e in the median, and by about 0.3 e at most, in perchlorates, where our DFT code's match a calculation with all the electrons."}, "notes": ["A Bader charge is not an oxidation state: in a salt it's usually smaller, and in an alloy it also counts how the atoms share the space.", "Our own script averages the atoms' charges, and gives any maximum of the density on a bond between two like atoms of a non-metal or metalloid to those atoms.", "Electrons between the atoms, as in an electride, count as an atom's unless the density has a maximum there.", "The values leave out spin–orbit coupling."], "values": {"mean_charges_e": {"W": -0.14, "Mo": 0.07}, "mean_basin_volumes_Å3": {"W": 16.6, "Mo": 15.3}}, "structure": {"cell": {"a": 2.734, "b": 5.235, "c": 6.882, "alpha": 78.05, "beta": 82.38, "gamma": 79.99}, "sites": [["W", "2i", 0.0846, 0.0831, 0.1669], ["Mo", "2i", 0.2518, 0.2498, 0.5], ["Mo", "2i", 0.4176, 0.4165, 0.8332]], "relaxed_in": "r²SCAN", "starting_structure": "a calculated one from the Alexandria database"}, "ground_state": {"method": "r²SCAN", "program": "our DFT code", "energy_above_hull_meV_per_atom": 5, "magnetic_order": "none"}, "run_times": {"this_property": ["Our DFT code, r²SCAN single point with Bader charges (6 atoms, 1,040 k-points): 24 s on 16 vCPUs (AMD EPYC)."]}}